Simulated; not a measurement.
{"fragment": "HCO", "formula": "CHO", "covered_by": "O*, 12 in the cell, or 8.9 a nm²", "face": "Ru(10-15)", "about": "Part of a network of reactions for the thermal atomic layer deposition of Ru on itself. The slab was cut from the crystal at rev-vdW-DF2's lattice (a = 2.711, c = 4.276 Å), and is 7.2 Å thick, with its lowest 50% of atoms held. It has narrow (0001) terraces, between steps of both close-packed sorts. In rev-vdW-DF2's tests of this slab with Cl, CO and an adatom, a finer k-mesh than the energies' moved an energy of adsorption by up to 0.01 eV (0.6%), a wider cell (where the site was the same) by 0.01 eV (0.6%), and more held layers by 0.13 eV (7.0%), where the percentages are of those energies' mean size.", "method": "Plane-wave PAW DFT in our DFT code. rev-vdW-DF2 made the structures and vibrations, from starts that learned potentials proposed, and r²SCAN+rVV10, optB88-vdW and RPBE are single points on those structures. optB88-vdW is close kin to rev-vdW-DF2, so their agreement shows little. RPBE has no dispersion, so it binds large fragments too weakly, to the slab and to each other. A star marks what is adsorbed. Energies are electronic, with no zero-point energy unless they say so. PET-MAD ran with D3 dispersion. The slab is Ru80, with its lowest 40 atoms held, in a cell of 1.35 nm² by 22.5 Å, with a dipole correction. Its k-mesh is 2×2 shifted for structures and 3×3 for energies, which are extrapolated from a Gaussian smearing of 0.2 eV. Each energy had a search for lower electronic states. rev-vdW-DF2's also tested for a magnet, and the other methods have spin only where it found one. In a bond or a structure the slab's atoms are marked (s) and the layer's (l), and z is from the slab's highest atom under the layer alone. Atoms count as bonded within 1.22 times the sum of their covalent radii plus 0.1 Å, and hollows of different stacking aren't told apart. Wavenumbers are with the slab held still, so by the reduced mass the stretch of a bond to one of its atoms is too low, by up to about half where that atom is much the lighter. The layer is held still too, so the stretch of a heavy atom's bond to one of its light atoms can be several times too low. The layer's copies are spectators, and whatever the equation names is added to them. Every structure has that same count, which stay whole on the slab but are arranged anew, and its energy is taken against the layer alone, as its own search arranged it, which needn't be the lowest way. What is added can squeeze the spectators into the rest of a small cell, which can cost more than on a wide face at this coverage. Only a metal atom that is added, bare or in a complex, may bond to spectators, and not if one of its ligands is their like. Any other bond to one counts as another species, and so as another step. Whether such a layer would form, or last at a process's temperature, isn't tested here.", "the_layer_alone_in_rev-vdW-DF2": {"copies_by_their_bonds": {"O to 3 Ru": 8, "O to 2 Ru": 4}}, "known_errors": ["Against 9 binding energies of H, O and small molecules on Ru, Rh and Ir, derived from measurements, the mean absolute error was 0.33 eV (29% of the mean size) in rev-vdW-DF2, 0.49 (43%) in r²SCAN+rVV10, 0.33 (29%) in optB88-vdW and 0.29 (25%) in RPBE. In rev-vdW-DF2, all of them were too strong. RPBE's error is mostly that of NH₃ and two alkanes, which it binds too weakly or not at all. In rev-vdW-DF2, 7 differences between them of over 0.2 eV (0.61 on average) were 25% off, and 100% had the right sign. So rev-vdW-DF2 missed our pass mark (0.2 eV and 25%, with differences under 50% off and 85% right in sign). Trends between faces are barely tested. No measured case had a halogen, a precursor or a large ligand, or was on Mo or a compound.", "That check is of clean faces. Among spectators only two values were checked, water's binding among O on Ru and CO's barrier to burning among O on Rh (with 0.44 of a layer, against the measured 0.5), and the mean absolute error was 0.18 eV (20% of the mean size) in rev-vdW-DF2, 0.33 (37%) in r²SCAN+rVV10, 0.18 (21%) in optB88-vdW and 0.27 (30%) in RPBE. These are too few for a pass.", "A lower arrangement may exist. A fragment that is no step's reactant has seldom had such a start.", "Of 161 random states and tops on covered faces, a search twice as long from another seed found one lower by over 0.1 eV for 29 (18%), by 1.12 eV at most, and only a higher one for 25. It found one for 1 of the 2 that had none.", "In 14 random cases with no spin in the narrower cells, VASP's r²SCAN+rVV10 gave the saddles' heights over their two ends within 0.008 eV of this program's on average (1.0% of their mean size), and 0.04 eV at worst."], "search": "The learned potential PET-MAD relaxed 64 starts, and then 48 changes to the lowest. Some were set aside, as it bonded to a spectator (12 starts); it broke up (3 starts). Another learned potential relaxed the lowest again. DFT relaxed 4 of the proposed structures.", "reaction": "CH4(g) + H2O(g) → HCO* + 2.5 H2(g)", "its_energy_eV": {"covered": {"rev-vdW-DF2": 1.56, "r²SCAN+rVV10": 1.74, "optB88-vdW": 1.45, "RPBE": 2.1, "range": "0.65 eV, 38% of their mean size (0.29 eV without RPBE)", "signs": "agree"}, "clean": {"rev-vdW-DF2": 0.64, "r²SCAN+rVV10": 0.65, "optB88-vdW": 0.71, "RPBE": 1.53}}, "rise_from_the_clean_face_eV": {"rev-vdW-DF2": 0.92, "r²SCAN+rVV10": 1.09, "optB88-vdW": 0.74, "RPBE": 0.58, "range": "0.51 eV, 61% of their mean size (0.35 eV without RPBE)", "signs": "agree"}, "in_rev-vdW-DF2": {"bonded": "C to 1 Ru; O to 1 Ru", "bonded_on_the_clean_face": "C to 3 Ru; H to 1 Ru; O to 2 Ru", "bonds_to_the_slab_Å": {"C1–Ru(s)": [1.98], "O3–Ru(s)": [2.14]}, "own_bonds_Å": {"C1–H2": 1.11, "C1–O3": 1.25}, "bader_charge_e": -0.24, "bader_charges_e": {"C1": 0.67, "H2": 0.11, "O3": -1.02}, "work_function_eV": {"the_layer_alone": 6.38, "with_it": 6.36}, "wavenumbers_cm-1": "83 162 219 365 526 749 1200 1445 2865", "to_the_nearest_spectators_Å": ["O3–O(l) 2.91", "C1–O(l) 2.96", "O3–O(l) 3.07"], "structure_Å": "C1 0.00 0.00 1.49; H2 -0.41 0.61 2.33; O3 -0.01 -1.24 1.61; Ru(s) 0.75 0.86 -0.13; Ru(s) 1.08 -1.68 -0.18; O(l) 2.25 -2.91 0.83; O(l) 1.66 2.35 0.82; O(l) -1.45 -3.27 -0.18"}, "run_times": ["a search for a fragment's layers with the learned potential PET-MAD (112 atoms): 3,385 s on 16 vCPUs (AMD EPYC).", "anneals by molecular dynamics, and relaxations with a learned potential, and not DFT (92 atoms): 122 s on one shared H100.", "relaxations with a learned potential, and not DFT, 2 runs (92 to 95 atoms): 2 s each on one shared H100.", "rev-vdW-DF2 relaxation of a slab in our DFT code, 9 runs (92 to 95 atoms): 61 to 484 s each on 16 vCPUs (AMD EPYC, Intel Xeon).", "rev-vdW-DF2 single point on a slab in our DFT code, with a search for lower electronic states, 3 runs (92 to 95 atoms): 49 to 857 s each on 16 vCPUs (AMD EPYC, Intel Xeon).", "a search for a fragment's poses with the learned potential PET-MAD (83 atoms): 184 s on 16 vCPUs (AMD EPYC).", "a search for a fragment's poses among spectators with the learned potential PET-MAD (95 atoms): 501 s on 16 vCPUs (Intel Xeon).", "r²SCAN+rVV10 single point on a slab in our DFT code, with a search for lower electronic states, 2 runs (92 to 95 atoms): 257 to 301 s each on 16 vCPUs (AMD EPYC).", "optB88-vdW single point on a slab in our DFT code, with a search for lower electronic states, 2 runs (92 to 95 atoms): 71 to 114 s each on 16 vCPUs (AMD EPYC).", "RPBE single point on a slab in our DFT code, with a search for lower electronic states, 2 runs (92 to 95 atoms): 82 to 83 s each on 16 vCPUs (AMD EPYC).", "rev-vdW-DF2 force constants of an adsorbate by finite differences in our DFT code (95 atoms): 421 s on 16 vCPUs (AMD EPYC)."]}